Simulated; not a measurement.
{"formula": "SrIrO3", "space_group": "R-3c", "property": "Bader charges", "method": {"name": "r²SCAN, with Bader's analysis of the density", "program": "our DFT code", "known_error": "In our tests on over 100 crystals, our DFT code's and VASP's mean charges of an element differed by 0.01 e in the median, and by about 0.3 e at most, in perchlorates, where our DFT code's match a calculation with all the electrons."}, "notes": ["A Bader charge is not an oxidation state: in a salt it's usually smaller, and in an alloy it also counts how the atoms share the space.", "Our own script averages the atoms' charges, and gives any maximum of the density on a bond between two like atoms of a non-metal or metalloid to those atoms.", "Electrons between the atoms, as in an electride, count as an atom's unless the density has a maximum there.", "The values leave out spin–orbit coupling.", "The remaining notes are on the crystal's structure and ground state.", "Without a U, r²SCAN can turn an insulating oxide or halide with moments into a metal.", "The magnetic orders were compared without spin–orbit coupling, which is strong on Ir, and can change which is lowest.", "r²SCAN can give a metal moments that are too large, or that the real one lacks, and can choose the wrong order."], "caution": "The crystal's structure or ground state is in some doubt; see the notes after the results.", "structure": {"cell": {"a": 5.671, "c": 13.228}, "sites": [["Sr", "6a", 0, 0, 0.25], ["Ir", "6b", 0, 0, 0], ["O", "18e", 0.4272, 0, 0.25]], "relaxed_in": "r²SCAN", "starting_structure": "a calculated one from the Open Quantum Materials Database"}, "values": {"mean_charges_e": {"Sr": 1.63, "Ir": 1.74, "O": -1.12}, "mean_basin_volumes_Å3": {"Sr": 15.1, "Ir": 12.1, "O": 11.4}}, "ground_state": {"method": "r²SCAN", "program": "our DFT code", "energy_above_hull_meV_per_atom": 57, "magnetic_order": "ferromagnetic"}, "notes_on_the_results": {"notes": ["The remaining notes are on the crystal's structure and ground state.", "The crystal lies 57 meV per atom above another structure of this formula, one built by analogy with a form of CaIrO₃, in space group Cmcm.", "Another structure of this formula, one from the Materials Project in space group C2/c, lies 21 meV per atom below the crystal.", "The Ir ions lie on a symmetry axis and, by a rough count from the net moment, may have their d level partly filled. Uniform strains that split it led to no clearly lower state, but no run started from a Jahn–Teller distortion that alternates from ion to ion. So r²SCAN could have missed a gap that needs such a distortion, or an order of the orbitals or charges.", "Spin–orbit coupling takes the ground state's largest spin moment from 0.47 to 0.25 μB."]}, "run_times": {"this_property": ["Our DFT code, r²SCAN single point with Bader charges (10 atoms, 1,024 k-points, spin-polarised): 16 s on 16 vCPUs (AMD EPYC)."]}}